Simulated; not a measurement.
{"series": "Ru(PhEt)(chd)* → Ru(cyclo[C(CH2CH2)CHCHCHCHCH])(chd)* + H* (PhEt is ethylbenzene, C8H10) (chd is 1,3-cyclohexadiene, C6H8) on Ru(10-15)", "what_changes": "the layer that covers the face", "about": "These values are gathered from the members' own records, and the series may have further members that aren't given here. A pair of members is compared in the methods that have both. The methods disagree on it if two put it in opposite orders, each by more than any stated margin, and it's otherwise too close to tell if one is within that margin. Signs are counted likewise. A percentage is null where the mean size is within the margin. Agreement between methods doesn't show that they're right.", "quantities": [{"quantity": "the top above the free molecule, in eV", "methods_and_checks": ["Plane-wave PAW DFT. rev-vdW-DF2 made the structures and vibrations, from starts that learned potentials proposed, and r²SCAN+rVV10, optB88-vdW and RPBE are single points on those structures. optB88-vdW is close kin to rev-vdW-DF2, so their agreement shows little. RPBE has no dispersion, so it binds large fragments too weakly, to the slab and to each other. A star marks what is adsorbed. Energies are electronic, with no zero-point energy unless they say so. PET-MAD ran with D3 dispersion. A covered cell keeps its whole layer, and no barrier to getting through that is counted. Against 15 barriers of small molecules on Ru, Rh, Ir and NiAl, derived from measurements (three are those of functionals that match molecular beams, one of them RPBE), the mean absolute error was 0.41 eV (46% of the mean size) in rev-vdW-DF2, 0.50 (55%) in r²SCAN+rVV10, 0.35 (39%) in optB88-vdW and 0.16 (18%) in RPBE. On average rev-vdW-DF2 put the 7 from the gas 0.56 eV (77%) too low, the 5 splittings on the surface 0.29 eV (31%) too low and the 3 recombinations 0.28 eV (22%) too high. In rev-vdW-DF2, 29 differences between them of over 0.2 eV (0.87 on average) were 58% off, and 86% had the right sign. So rev-vdW-DF2 missed our pass mark (0.2 eV and 25%, with differences under 50% off and 85% right in sign). RPBE met it. Trends between faces are barely tested. No measured case had a halogen, a precursor or a large ligand, or was on Mo or a silicide. That check is of clean faces. Among spectators only two values were checked, water's binding among O on Ru and CO's barrier to burning among O on Rh (with 0.44 of a layer, against the measured 0.5), and the mean absolute error was 0.18 eV (20% of the mean size) in rev-vdW-DF2, 0.33 (37%) in r²SCAN+rVV10, 0.18 (21%) in optB88-vdW and 0.27 (30%) in RPBE. These are too few for a pass."], "members": [{"member": "none", "rev-vdW-DF2": -5.03, "r²SCAN+rVV10": -5.71, "optB88-vdW": -4.78, "RPBE": -1.8}, {"member": "PhEt*, 2 in the cell, or 1.2 a nm² (PhEt is ethylbenzene, C8H10)", "note": "Its own record lists doubts.", "rev-vdW-DF2": -4.34, "r²SCAN+rVV10": -4.89, "optB88-vdW": -4.07, "RPBE": -0.36}, {"member": "CO*, 10 in the cell, or 5.9 a nm²", "note": "Its own record lists doubts.", "rev-vdW-DF2": -3.72, "r²SCAN+rVV10": -4.61, "optB88-vdW": -3.31, "RPBE": 1.63}, {"member": "NH*, 10 in the cell, or 5.9 a nm²", "note": "Its own record lists doubts. ", "rev-vdW-DF2": -2.01, "r²SCAN+rVV10": -2.49, "optB88-vdW": -1.84, "RPBE": 1.84}, {"member": "O*, 10 in the cell, or 5.9 a nm²", "note": "Its own record lists doubts. ", "rev-vdW-DF2": -2.66, "r²SCAN+rVV10": -3.16, "optB88-vdW": -2.59, "RPBE": 1.02}, {"member": "H*, 20 in the cell, or 11.8 a nm²", "note": "Its own record lists doubts.", "rev-vdW-DF2": -2.97, "r²SCAN+rVV10": -3.61, "optB88-vdW": -2.55, "RPBE": 0.76}], "agreement": {"margin": 0.05, "all methods but RPBE": {"on_each_member's_sign": {"agree": 6, "disagree": 0}, "on_each_pair's_order": {"agree": 14, "disagree": 0, "too_close_to_tell": 1}}, "all methods": {"on_each_member's_sign": {"agree": 2, "disagree": 4}, "on_each_pair's_order": {"agree": 12, "disagree": 2, "too_close_to_tell": 1}}, "r²SCAN+rVV10 against rev-vdW-DF2": {"on_each_member's_sign": {"agree": 6, "disagree": 0}, "on_each_pair's_order": {"agree": 15, "disagree": 0}, "mean_difference": -0.623, "mean_absolute_difference_as_percent_of_the_mean_size": 18.0, "mean_absolute_difference_in_changes_between_members_as_percent_of_their_mean_size": 12.8}, "optB88-vdW against rev-vdW-DF2": {"on_each_member's_sign": {"agree": 6, "disagree": 0}, "on_each_pair's_order": {"agree": 14, "disagree": 0, "too_close_to_tell": 1}, "mean_difference": 0.265, "mean_absolute_difference_as_percent_of_the_mean_size": 7.7, "mean_absolute_difference_in_changes_between_members_as_percent_of_their_mean_size": 11.9}, "RPBE against rev-vdW-DF2": {"on_each_member's_sign": {"agree": 2, "disagree": 4}, "on_each_pair's_order": {"agree": 13, "disagree": 2}, "mean_difference": 3.97, "mean_absolute_difference_as_percent_of_the_mean_size": 114.9, "mean_absolute_difference_in_changes_between_members_as_percent_of_their_mean_size": 55.6}}}]}